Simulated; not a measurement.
{"formula": "ScHfIrPt", "space_group": "F-43m", "property": "Bader charges", "method": {"name": "r²SCAN, with Bader's analysis of the density", "program": "our DFT code", "known_error": "In our tests on over 100 crystals, our DFT code's and VASP's mean charges of an element differed by 0.01 e in the median, and by about 0.3 e at most, in perchlorates, where our DFT code's match a calculation with all the electrons."}, "notes": ["A Bader charge is not an oxidation state: in a salt it's usually smaller, and in an alloy it also counts how the atoms share the space.", "Our own script averages the atoms' charges, and gives any maximum of the density on a bond between two like atoms of a non-metal or metalloid to those atoms.", "Electrons between the atoms, as in an electride, count as an atom's unless the density has a maximum there.", "The values leave out spin–orbit coupling."], "structure": {"cell": {"a": 6.547}, "sites": [["Sc", "4a", 0, 0, 0], ["Hf", "4b", 0.5, 0.5, 0.5], ["Ir", "4c", 0.25, 0.25, 0.25], ["Pt", "4d", 0.75, 0.75, 0.75]], "relaxed_in": "r²SCAN", "starting_structure": "a calculated one from the Alexandria database"}, "values": {"mean_charges_e": {"Sc": 1.66, "Hf": 1.81, "Ir": -1.81, "Pt": -1.66}, "mean_basin_volumes_Å3": {"Sc": 9.7, "Hf": 12.8, "Ir": 24.3, "Pt": 23.4}}, "ground_state": {"method": "r²SCAN", "program": "our DFT code", "energy_above_hull_meV_per_atom": 100, "magnetic_order": "none"}, "run_times": {"this_property": ["Our DFT code, r²SCAN single point with Bader charges (4 atoms, 15×15×15 k-mesh): 16 s on 4 vCPUs (AMD EPYC)."]}}